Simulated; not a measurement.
{"formula": "NaOH", "space_group": "P2_1/m", "property": "pair of antisites", "of": {"defect": "H and O on each other's sites", "charge": 0}, "method": {"name": "r²SCAN+rVV10 supercell, relaxed in a fixed cell", "program": "dft", "known_error": "It wasn't checked against measurement; in our tests larger cells changed it by up to 0.52 eV, and may change it by more where the two atoms aren't neighbours or leave their sites."}, "notes": ["Only the neutral defect was calculated, though in a crystal with a gap a charged one may cost less.", "The remaining notes are on the crystal's structure and ground state.", "The gap in r²SCAN+rVV10 is typically 20 to 30% too narrow, by our tests."], "values": {"energy_to_exchange_two_nearby_atoms_eV": null}, "structure": {"cell": {"a": 3.328, "b": 3.47, "c": 5.14, "beta": 101.31}, "sites": [["Na", "2e", 0.1919, 0.25, 0.301], ["O", "2e", 0.2914, 0.25, 0.758], ["H", "2e", 0.5072, 0.25, 0.9131]], "relaxed_in": "r²SCAN+rVV10", "starting_structure": "a calculated one from the Materials Project"}, "ground_state": {"method": "r²SCAN+rVV10", "program": "dft", "energy_above_hull_meV_per_atom": 10, "magnetic_order": "none"}, "notes_on_the_results": {"notes": ["Its energy isn't settled. The crystal itself has a lower form, into which the defect lets it relax. With both atoms back on their own sites, the supercell of 96 atoms relaxes to 4 meV per atom under the crystal, or 0.41 eV in all. There H has moved furthest, by 0.36 Å, and to within 0.1 Å the space group is P2_1/c. In a supercell of 96 atoms that repeats every 10.3 Å, the calculation gave 4.70 eV for the exchange of H–O (2.42 Å). The swap is set against the supercell relaxed without it, which lies 0.41 eV under the undistorted crystal. A lone swap's energy in this crystal may be very different, so nothing here counts as a value. A learned potential (PET-OMat) finds the crystal itself ready to distort, as DFT does, so DFT started from the undistorted crystal. Other minima weren't looked for, and one may be lower. H–O (0.96 Å) doesn't count, since on relaxing one of the two atoms goes back to its own site.", "The remaining notes are on the crystal's structure and ground state.", "The crystal lies 10 meV per atom above another structure of this formula, one from the Materials Project in space group Pbcm."]}, "run_times": {"this_property": ["The learned potential PET-OMat, relaxations of a supercell with an antisite pair, 2 runs (96 atoms, 1 defect position): 88 s to 2.2 min each on 16 vCPUs (AMD EPYC).", "r²SCAN+rVV10 relaxation in a fixed cell, 3 runs (96 atoms, 9 k-points): from 17 s (5 steps) to 52 s (14 steps) on 16 vCPUs (AMD EPYC), summing to 1.7 min.", "r²SCAN+rVV10 single point, 6 runs (96 atoms): from 21 s to 28 s (both of those: 9 k-points, spin-polarised) on 16 vCPUs (AMD EPYC), summing to 2.4 min.", "r²SCAN+rVV10 single point, 2 runs (6 atoms): 6 s (288 k-points) and 6 s (144 k-points) on 4 vCPUs (AMD EPYC).", "Together these used 2.1 vCPU-hours.", "Its runs, timed or not, include those on the perfect crystal."]}}